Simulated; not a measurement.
{"formula": "RbBr", "space_group": "Pm-3m", "property": "effective masses", "method": {"name": "r²SCAN+rVV10 without spin–orbit coupling or phonons, as the bare bands' conductivity masses, averaged over each edge's carriers at 300 K", "program": "The DFT code and BoltzTraP2 26.3.1", "known_error": "In our tests against HSE06 with spin–orbit coupling, r²SCAN's mean masses were 8% off for the electrons of 12 semiconductors and 13% off for the holes of nine, which were mostly too light."}, "notes": ["The distance to the next band is the least at one k-point, among the states within 0.1 eV of the edge.", "The remaining notes are on the crystal's structure and ground state.", "The gap of a halide in r²SCAN+rVV10 is typically 25 to 35% too narrow, by our tests."], "values": {"electron_mass_mₑ": 0.33, "electron_density_of_states_mass_mₑ": 0.32, "effective_density_of_conduction_states_at_300_K_per_cm3": 4.6e+18, "conduction_bottom_at": "Γ", "distance_to_the_next_conduction_band_eV": 1.05, "hole_mass_mₑ": 1.3, "hole_density_of_states_mass_mₑ": 4.3, "effective_density_of_valence_states_at_300_K_per_cm3": 2.2e+20, "valence_top_at": "M", "distance_to_the_next_valence_band_eV": 0.72}, "structure": {"cell": {"a": 4.076}, "sites": [["Rb", "1a", 0, 0, 0], ["Br", "1b", 0.5, 0.5, 0.5]], "relaxed_in": "r²SCAN+rVV10", "starting_structure": "a calculated one from the Materials Project"}, "ground_state": {"method": "r²SCAN+rVV10", "program": "dft", "energy_above_hull_meV_per_atom": 0, "magnetic_order": "none"}, "run_times": {"this_property": ["r²SCAN+rVV10 single point with band energies, 6 runs (2 atoms, 128 k-points): from 4 s (bands at 40 k-points) to 6 s (bands at 320 k-points) on 4 vCPUs (AMD EPYC), summing to 29 s.", "BoltzTraP2, band interpolation and Boltzmann transport (2 atoms, 4 bands, 459 irreducible k-points): 28 s on 4 vCPUs (AMD EPYC).", "Together these used 3.8 vCPU-minutes."]}}